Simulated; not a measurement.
{"material": "amorphous La₀.₆Ga₀.₄O₁.₅ on monolayer WS₂", "family": "amorphous insulators on monolayer channels", "design": {"channel": "WS2", "host": "La", "guest": "Ga", "share": 0.4, "nitrogen": 0}, "what": "one periodic stack of amorphous La₀.₆Ga₀.₄O₁.₅ and monolayer WS₂, with two interfaces", "formula": "Ga18La26W12H8O70S24", "method": "A stack is periodic, with one perfect trigonal prismatic sheet of 12 formula units between the two faces of a film of the insulator. The film was melted and quenched alone by the learned potential PET-MAD, with every mass set to 25 u, and four hydrogens on each face, which extra anions balance (two H₂O in an oxide). Restraints kept it within 21 Å, the anions apart, and each hydrogen on an anion near its face. That potential, with D3's dispersion, laid the sheet on the film and set the stack's height. Then r²SCAN+rVV10 relaxed its atoms for up to about eight steps at Γ, and r²SCAN at one other k-point lined up the sheet and the film's middle by the potentials at their atoms. The insulator's edges are medians over 6 cells of the glass alone, which PET-MAD quenched and r²SCAN relaxed. They are from PBE0 with 1/ε∞ of exact exchange, in one snapshot of PET-MAD's zero-point and 300 K vibrations. The sheet is cut from the 2H crystal, as r²SCAN+rVV10 relaxes that. Its edges are the free sheet's in HSE06, each moved as spin–orbit coupling moves r²SCAN's. The code is our DFT code, but for the crystal, the spin–orbit shifts and the glass's ε∞, which are VASP's.", "check_against_measurements": {"summary": "This method failed its check, against 20 barriers for holes by photoemission on MoS₂ and WS₂ of one or more layers. A change of insulator was 1.31 eV off (root mean square), where 0.5 was allowed and predicting no change gives 1.28. The values were 1.0 eV off, and the worst, one each of TiO₂ and ZnO, 2.5 eV. Three changes of channel on silica were 0.95 eV off, against 0.57. Six conduction edges by internal photoemission were from 0.4 eV too low to 1.4 eV too high. These figures are from before hydrogen was tethered to the anions in the melt. The channel's gap, which the barrier for electrons subtracts, is unchecked, as are the density, the permittivity and the bonds.", "properties": {}}, "caveats": ["The barriers rest on the dipoles of the film's faces, which the potential and the assumed amount of hydrogen set, and the standard errors leave that out. The potential feels no long-range field, and nothing keeps a film unpolarised. So a stack's barriers are for the film's middle, between faces whose own can differ by 2 eV. An insulator that is grown on a sheet may meet it quite differently, and its screening of the sheet's gap isn't included.", "A stack has a gap if r²SCAN gives it over 0.3 eV at its one k-point. The others are averaged in, and the mean is unsound if they are the majority.", "By our own rule, a cell is partly crystallised if its cations' strongest Bragg peak is over half a perfect crystal's. Glassy ones have 0.15 to 0.4 of it, and some lie between.", "The hybrid's gaps of these glasses can miss those of real films by about 2 eV either way. Silica's is 9.9 eV against a measured 8.9 (Afanas'ev and Stesmans, 2000).", "The quick quench leaves defects in some films, such as molecules of water, or silicon with under four anions."], "this_stack": {"electron_barrier_ev": 2.921, "hole_barrier_ev": 0.349, "r2scan_gap_at_one_k_point_ev": 1.032}, "mean_of_all_stacks": {"electron_barrier_ev": 2.59, "hole_barrier_ev": 0.679, "percent_with_a_gap": 100.0}, "partly_crystallised": false, "strongest_bragg_peak_of_the_cations": 0.244, "closest_pair_across_without_hydrogen": {"atoms": "S–O", "angstrom": 2.79}, "hydrogens_on_no_anion": 0, "oxygens_with_two_or_more_hydrogens": 0, "quench_ps": 15.3, "structure_from_learned_potential": {"lattice_angstrom": [[10.97, 0.0, 0.0], [-5.485, 9.5, 0.0], [0.0, 0.0, 24.314]], "sites_fractional": [["W", 0.1576, 0.6648, 0.0643], ["S", 0.8247, 0.3311, 0.0004], ["S", 0.8239, 0.3309, 0.1296], ["W", 0.325, 0.997, 0.063], ["S", 0.9902, 0.6625, 0.999], ["S", 0.9908, 0.6652, 0.1284], ["W", 0.1567, 0.1641, 0.0633], ["S", 0.8232, 0.8304, 0.9993], ["S", 0.8253, 0.8316, 0.1279], ["W", 0.324, 0.4967, 0.0649], ["S", 0.9905, 0.1649, 0.9995], ["S", 0.9916, 0.1629, 0.1285], ["W", 0.4914, 0.8328, 0.0644], ["S", 0.157, 0.496, 0.0021], ["S", 0.1577, 0.4985, 0.129], ["W", 0.489, 0.33, 0.0645], ["S", 0.1577, 0.9977, 0.9986], ["S", 0.159, 0.9979, 0.1262], ["W", 0.6579, 0.6649, 0.0644], ["S", 0.3234, 0.331, 0.0003], ["S", 0.3218, 0.3285, 0.1282], ["W", 0.8242, 0.9982, 0.064], ["S", 0.4903, 0.6653, 0.0008], ["S", 0.4911, 0.6654, 0.128], ["W", 0.6584, 0.1647, 0.0645], ["S", 0.3249, 0.8299, 0.9993], ["S", 0.324, 0.8319, 0.1282], ["W", 0.825, 0.4972, 0.0649], ["S", 0.4919, 0.1654, 0.9996], ["S", 0.4902, 0.1639, 0.1276], ["W", 0.9908, 0.8299, 0.063], ["S", 0.6568, 0.4963, 0.0022], ["S", 0.6566, 0.4976, 0.1288], ["W", 0.9898, 0.3298, 0.0651], ["S", 0.6575, 0.9984, 0.9999], ["S", 0.6586, 0.999, 0.129], ["O", 0.1118, 0.7944, 0.2613], ["Ga", 0.2273, 0.9722, 0.6392], ["La", 0.775, 0.3819, 0.764], ["La", 0.9083, 0.3329, 0.6112], ["O", 0.8752, 0.3416, 0.4242], ["O", 0.3386, 0.4385, 0.7825], ["O", 0.9694, 0.1494, 0.5596], ["La", 0.0712, 0.2714, 0.8267], ["O", 0.0989, 0.5961, 0.3471], ["O", 0.0229, 0.4551, 0.7728], ["O", 0.9091, 0.0777, 0.2634], ["Ga", 0.2951, 0.3343, 0.2723], ["O", 0.8516, 0.4784, 0.8529], ["Ga", 0.5872, 0.7746, 0.5179], ["O", 0.4081, 0.6566, 0.6483], ["O", 0.7197, 0.1285, 0.6537], ["O", 0.2109, 0.0671, 0.4081], ["Ga", 0.0428, 0.0514, 0.3866], ["La", 0.4296, 0.9133, 0.7478], ["O", 0.454, 0.4806, 0.2394], ["O", 0.6232, 0.8151, 0.2466], ["O", 0.8449, 0.0597, 0.7828], ["O", 0.6616, 0.8439, 0.5864], ["Ga", 0.0003, 0.6688, 0.6873], ["O", 0.3317, 0.9306, 0.5914], ["La", 0.0791, 0.7892, 0.3756], ["O", 0.3743, 0.2843, 0.5044], ["O", 0.3134, 0.6884, 0.779], ["La", 0.0351, 0.5347, 0.2658], ["O", 0.2125, 0.7972, 0.451], ["O", 0.1223, 0.1141, 0.768], ["O", 0.2064, 0.2131, 0.8742], ["La", 0.7123, 0.5544, 0.8796], ["O", 0.5432, 0.3359, 0.6082], ["O", 0.8354, 0.2049, 0.8731], ["O", 0.9264, 0.6642, 0.7554], ["O", 0.926, 0.9995, 0.6798], ["La", 0.9163, 0.91, 0.5904], ["O", 0.5629, 0.3605, 0.8195], ["Ga", 0.7064, 0.0662, 0.825], ["O", 0.0164, 0.8269, 0.5282], ["La", 0.8853, 0.1631, 0.4729], ["O", 0.4762, 0.0729, 0.4897], ["O", 0.1473, 0.4466, 0.6108], ["La", 0.6824, 0.034, 0.287], ["O", 0.8856, 0.6194, 0.4377], ["O", 0.333, 0.923, 0.3455], ["O", 0.8017, 0.4849, 0.3293], ["O", 0.9215, 0.7898, 0.8544], ["Ga", 0.7346, 0.5407, 0.3879], ["O", 0.3804, 0.3862, 0.3415], ["O", 0.1841, 0.5242, 0.8754], ["O", 0.6312, 0.139, 0.7756], ["Ga", 0.2994, 0.8664, 0.2741], ["Ga", 0.5168, 0.468, 0.7738], ["O", 0.6243, 0.6786, 0.4667], ["O", 0.3174, 0.7074, 0.2575], ["O", 0.6331, 0.882, 0.364], ["Ga", 0.8046, 0.0709, 0.7052], ["O", 0.6923, 0.6705, 0.3614], ["O", 0.4733, 0.4927, 0.9009], ["Ga", 0.5952, 0.7483, 0.6552], ["O", 0.0438, 0.8383, 0.6557], ["La", 0.3882, 0.4472, 0.4367], ["Ga", 0.7264, 0.8142, 0.4107], ["O", 0.6395, 0.648, 0.8011], ["La", 0.4511, 0.8824, 0.4275], ["O", 0.8977, 0.9536, 0.4368], ["La", 0.0259, 0.9597, 0.2437], ["O", 0.7221, 0.6822, 0.6575], ["La", 0.579, 0.0223, 0.5734], ["O", 0.9896, 0.9184, 0.3324], ["O", 0.2697, 0.2914, 0.669], ["O", 0.0354, 0.2109, 0.3752], ["O", 0.2459, 0.1498, 0.2687], ["O", 0.8726, 0.2923, 0.2968], ["O", 0.5705, 0.4131, 0.7106], ["O", 0.6489, 0.8759, 0.7123], ["O", 0.1717, 0.6847, 0.6792], ["Ga", 0.9202, 0.6397, 0.5144], ["La", 0.4364, 0.6588, 0.8477], ["Ga", 0.6987, 0.5124, 0.6307], ["O", 0.5577, 0.8969, 0.8398], ["La", 0.2158, 0.3012, 0.5684], ["La", 0.2443, 0.0106, 0.5037], ["La", 0.0906, 0.6613, 0.8223], ["O", 0.7551, 0.5514, 0.555], ["O", 0.3596, 0.63, 0.3981], ["Ga", 0.4286, 0.2695, 0.6696], ["O", 0.1565, 0.3827, 0.2675], ["La", 0.237, 0.6788, 0.5841], ["O", 0.7501, 0.2313, 0.5391], ["La", 0.8491, 0.8333, 0.759], ["Ga", 0.0959, 0.1616, 0.6995], ["O", 0.8501, 0.4963, 0.6609], ["La", 0.2215, 0.5037, 0.7103], ["La", 0.1132, 0.5354, 0.4408], ["O", 0.5779, 0.3817, 0.4147], ["O", 0.1764, 0.0732, 0.5915], ["O", 0.9947, 0.2571, 0.698], ["O", 0.2663, 0.9137, 0.807], ["La", 0.4166, 0.1791, 0.3493], ["La", 0.3146, 0.1426, 0.8179], ["O", 0.6183, 0.1568, 0.3542], ["O", 0.4034, 0.7288, 0.5162], ["O", 0.1667, 0.3752, 0.4793], ["Ga", 0.7881, 0.3234, 0.359], ["O", 0.4593, 0.0227, 0.2453], ["La", 0.4844, 0.6448, 0.3166], ["O", 0.3572, 0.0848, 0.6928], ["O", 0.0205, 0.5502, 0.5319], ["O", 0.6618, 0.9552, 0.486], ["Ga", 0.0077, 0.239, 0.3037], ["La", 0.6094, 0.3282, 0.5066], ["H", 0.4476, 0.4892, 0.2004], ["H", 0.4523, 0.0553, 0.2091], ["H", 0.6222, 0.7841, 0.2096], ["H", 0.3623, 0.7224, 0.222], ["H", 0.1673, 0.5062, 0.9144], ["H", 0.3896, 0.4001, 0.8965], ["H", 0.9644, 0.8642, 0.8811], ["H", 0.8248, 0.2877, 0.8774]]}, "structure_after_r2scan": {"lattice_angstrom": [[10.97, 0.0, 0.0], [-5.485, 9.5, 0.0], [0.0, 0.0, 24.314]], "sites_fractional": [["W", 0.1334, 0.6636, 0.0608], ["S", 0.8004, 0.3296, 0.9962], ["S", 0.7994, 0.3275, 0.1261], ["W", 0.3009, 0.9955, 0.0589], ["S", 0.9659, 0.6611, 0.9958], ["S", 0.9671, 0.6632, 0.1257], ["W", 0.133, 0.1633, 0.0591], ["S", 0.7993, 0.8284, 0.9953], ["S", 0.8007, 0.8302, 0.1247], ["W", 0.3003, 0.4947, 0.0604], ["S", 0.9662, 0.1631, 0.9948], ["S", 0.9668, 0.1611, 0.1248], ["W", 0.4667, 0.8298, 0.0603], ["S", 0.1313, 0.4944, 0.998], ["S", 0.1332, 0.4957, 0.1254], ["W", 0.4647, 0.3285, 0.0599], ["S", 0.1327, 0.9955, 0.9945], ["S", 0.1355, 0.9969, 0.1225], ["W", 0.6329, 0.6625, 0.0605], ["S", 0.2994, 0.3294, 0.9947], ["S", 0.298, 0.3267, 0.1246], ["W", 0.8, 0.9964, 0.0598], ["S", 0.4663, 0.6627, 0.9958], ["S", 0.4658, 0.6625, 0.1245], ["W", 0.6338, 0.1627, 0.0602], ["S", 0.2998, 0.8276, 0.995], ["S", 0.3004, 0.8306, 0.1247], ["W", 0.8009, 0.4952, 0.0617], ["S", 0.4677, 0.1633, 0.9948], ["S", 0.4657, 0.1623, 0.1239], ["W", 0.9663, 0.8283, 0.0598], ["S", 0.6347, 0.4953, 0.9978], ["S", 0.632, 0.4948, 0.1252], ["W", 0.9651, 0.3271, 0.061], ["S", 0.6332, 0.9963, 0.9952], ["S", 0.634, 0.9965, 0.1249], ["O", 0.1167, 0.7915, 0.2605], ["Ga", 0.2277, 0.9694, 0.6431], ["La", 0.786, 0.3737, 0.7649], ["La", 0.9165, 0.332, 0.6125], ["O", 0.8763, 0.3382, 0.4247], ["O", 0.3528, 0.4399, 0.781], ["O", 0.9757, 0.1494, 0.5606], ["La", 0.0822, 0.2719, 0.8253], ["O", 0.1106, 0.599, 0.3487], ["O", 0.0352, 0.4578, 0.7732], ["O", 0.9052, 0.0669, 0.2609], ["Ga", 0.3001, 0.3321, 0.2739], ["O", 0.8631, 0.4734, 0.8555], ["Ga", 0.5937, 0.7728, 0.5199], ["O", 0.4185, 0.6899, 0.6534], ["O", 0.7225, 0.1287, 0.6568], ["O", 0.2104, 0.0619, 0.4116], ["Ga", 0.0445, 0.0494, 0.3889], ["La", 0.4379, 0.9124, 0.7391], ["O", 0.4508, 0.479, 0.2366], ["O", 0.5984, 0.8088, 0.2408], ["O", 0.858, 0.0624, 0.7855], ["O", 0.6693, 0.8445, 0.588], ["Ga", 0.0011, 0.6651, 0.6888], ["O", 0.3381, 0.9328, 0.5959], ["La", 0.087, 0.79, 0.3795], ["O", 0.3803, 0.2828, 0.5047], ["O", 0.3294, 0.6958, 0.7783], ["La", 0.0399, 0.5336, 0.2695], ["O", 0.2176, 0.7942, 0.4546], ["O", 0.1292, 0.1111, 0.7668], ["O", 0.2163, 0.2099, 0.8751], ["La", 0.7308, 0.5606, 0.8753], ["O", 0.5456, 0.3339, 0.6072], ["O", 0.8493, 0.2145, 0.8732], ["O", 0.927, 0.6535, 0.7578], ["O", 0.9306, 0.0045, 0.6796], ["La", 0.9206, 0.9075, 0.5926], ["O", 0.5782, 0.3636, 0.8176], ["Ga", 0.7171, 0.0622, 0.8292], ["O", 0.0288, 0.8213, 0.5352], ["La", 0.8868, 0.1598, 0.4751], ["O", 0.4805, 0.0721, 0.4901], ["O", 0.1605, 0.4513, 0.612], ["La", 0.6793, 0.0316, 0.288], ["O", 0.8921, 0.6215, 0.4401], ["O", 0.3381, 0.9239, 0.3466], ["O", 0.8154, 0.4897, 0.3306], ["O", 0.9401, 0.7953, 0.8548], ["Ga", 0.7437, 0.5426, 0.3893], ["O", 0.3857, 0.3872, 0.3424], ["O", 0.2028, 0.5311, 0.8744], ["O", 0.6378, 0.1253, 0.7769], ["Ga", 0.3041, 0.864, 0.2757], ["Ga", 0.5311, 0.4698, 0.7713], ["O", 0.6288, 0.6783, 0.4671], ["O", 0.3267, 0.7093, 0.2588], ["O", 0.6384, 0.8828, 0.364], ["Ga", 0.8112, 0.0743, 0.7087], ["O", 0.6973, 0.6695, 0.362], ["O", 0.4877, 0.4955, 0.9041], ["Ga", 0.6045, 0.7548, 0.658], ["O", 0.0446, 0.8414, 0.6637], ["La", 0.3977, 0.4511, 0.4399], ["Ga", 0.7301, 0.8134, 0.4114], ["O", 0.6528, 0.6494, 0.799], ["La", 0.4544, 0.8773, 0.43], ["O", 0.9002, 0.9506, 0.4387], ["La", 0.0402, 0.9607, 0.247], ["O", 0.7255, 0.6818, 0.6599], ["La", 0.5839, 0.0194, 0.5757], ["O", 0.9966, 0.9181, 0.3339], ["O", 0.2781, 0.2959, 0.6697], ["O", 0.0333, 0.2046, 0.3734], ["O", 0.2615, 0.1499, 0.2684], ["O", 0.8743, 0.288, 0.2963], ["O", 0.5812, 0.4112, 0.7084], ["O", 0.66, 0.8789, 0.7166], ["O", 0.1753, 0.6881, 0.6807], ["Ga", 0.9232, 0.6371, 0.5173], ["La", 0.4546, 0.6633, 0.8453], ["Ga", 0.7007, 0.5095, 0.6332], ["O", 0.5888, 0.8964, 0.8574], ["La", 0.2209, 0.2993, 0.569], ["La", 0.2518, 0.0108, 0.5074], ["La", 0.1071, 0.6662, 0.8207], ["O", 0.7572, 0.5536, 0.557], ["O", 0.3666, 0.6305, 0.3988], ["Ga", 0.4332, 0.2678, 0.6688], ["O", 0.1562, 0.3722, 0.2656], ["La", 0.2381, 0.6811, 0.5846], ["O", 0.7556, 0.228, 0.5409], ["La", 0.8669, 0.8383, 0.7575], ["Ga", 0.1029, 0.1636, 0.6988], ["O", 0.855, 0.4939, 0.6609], ["La", 0.2321, 0.5077, 0.7102], ["La", 0.1143, 0.5299, 0.4432], ["O", 0.5872, 0.3822, 0.4152], ["O", 0.1808, 0.0729, 0.5956], ["O", 0.0027, 0.2606, 0.7005], ["O", 0.2819, 0.9175, 0.8032], ["La", 0.4195, 0.18, 0.357], ["La", 0.326, 0.142, 0.8142], ["O", 0.6208, 0.1598, 0.3516], ["O", 0.4089, 0.7248, 0.5191], ["O", 0.1737, 0.3736, 0.4794], ["Ga", 0.7927, 0.3227, 0.3592], ["O", 0.4569, 0.0111, 0.2383], ["La", 0.4867, 0.6422, 0.3188], ["O", 0.3616, 0.0861, 0.6954], ["O", 0.0188, 0.5417, 0.5336], ["O", 0.665, 0.9515, 0.4872], ["Ga", 0.0055, 0.2291, 0.3016], ["La", 0.6173, 0.3278, 0.5086], ["H", 0.4234, 0.5102, 0.2043], ["H", 0.4359, 0.0821, 0.2258], ["H", 0.6575, 0.7939, 0.2155], ["H", 0.3994, 0.7393, 0.2305], ["H", 0.1788, 0.5051, 0.9123], ["H", 0.4063, 0.4034, 0.8959], ["H", 0.986, 0.8796, 0.8768], ["H", 0.8436, 0.3014, 0.8739]]}, "definitions": "The barrier for holes is the channel's valence edge less the insulator's, and that for electrons is the insulator's conduction edge less the channel's. By our own rule, the glass's valence edge passes over one filled level for every 20 anions, which in oxides usually puts it 0.2 to 0.7 eV under the highest, and with nitrogen can put it further. Its conduction edge passes over up to as many empty levels that are spread over fewer than ten atoms.", "run_times": ["r²SCAN and HSE06 on the channel in our DFT code, 2 runs (3 to 12 atoms): 22 to 28 s each on 16 vCPUs (AMD EPYC, Intel Xeon).", "melt, quench and vibrations of the glass with PET-MAD, 6 runs (100 atoms): 925 to 2,149 s each on 4 vCPUs (AMD EPYC, Intel Xeon).", "r²SCAN relaxation of the glass in our DFT code, 6 runs (100 atoms): 144 to 600 s each on 16 vCPUs (AMD EPYC).", "levels of the glass in our DFT code, once with HSE06 and twice with dielectric-dependent PBE0, 6 runs (100 atoms): 343 to 1,923 s each on 16 vCPUs (AMD EPYC, Intel Xeon).", "melt and quench of the film with PET-MAD, 16 runs (122 atoms): 1,922 to 2,741 s each on 4 vCPUs (AMD EPYC).", "relaxation of the sheet on the film with PET-MAD and D3, 16 runs (158 atoms): 393 to 560 s each on 4 vCPUs (AMD EPYC).", "r²SCAN+rVV10 relaxation of the stack in our DFT code, 16 runs (158 atoms): 78 to 249 s each on 16 vCPUs (AMD EPYC, Intel Xeon)."]}